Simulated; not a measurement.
{"formula": "La4CoRu3Si4", "space_group": "P-4m2", "property": "Bader charges", "method": {"name": "r²SCAN, with Bader's analysis of the density", "program": "our DFT code", "known_error": "In our tests on over 100 crystals, our DFT code's and VASP's mean charges of an element differed by 0.01 e in the median, and by about 0.3 e at most, in perchlorates, where our DFT code's match a calculation with all the electrons."}, "notes": ["Sites are numbered by element in the order of the structure's list, and are given only where an element's atoms differ by 0.05 e or more.", "A Bader charge is not an oxidation state: in a salt it's usually smaller, and in an alloy it also counts how the atoms share the space.", "Our own script averages the atoms' charges, and gives any maximum of the density on a bond between two like atoms of a non-metal or metalloid to those atoms.", "Electrons between the atoms, as in an electride, count as an atom's unless the density has a maximum there.", "The remaining notes are on the crystal's structure and ground state.", "r²SCAN puts the magnetic metals Cr, Fe and Co too low in energy beside many of their compounds, so one that has been made can seem unstable, most of all where that element is among its competing phases."], "structure": {"cell": {"a": 4.18, "c": 14.554}, "sites": [["La", "2g", 0, 0.5, 0.1552], ["La", "2g", 0, 0.5, 0.6574], ["Co", "1a", 0, 0, 0], ["Ru", "1b", 0.5, 0.5, 0], ["Ru", "1c", 0.5, 0.5, 0.5], ["Ru", "1d", 0, 0, 0.5], ["Si", "2g", 0, 0.5, 0.4187], ["Si", "2g", 0, 0.5, 0.9183]], "relaxed_in": "r²SCAN", "starting_structure": "a calculated one, made by putting other elements into a structure from the Materials Project or the Crystallography Open Database and relaxing it with the learned potential PET-OMat"}, "values": {"mean_charges_e": {"La": 1.24, "Co": -0.44, "Ru": -1.05, "Si": -0.34}, "charges_of_unlike_sites_e": {"Ru1": -1.11, "Ru2": -1.01, "Ru3": -1.01, "Si1": -0.23, "Si2": -0.46}, "mean_basin_volumes_Å3": {"La": 26.0, "Co": 14.0, "Ru": 18.6, "Si": 20.1}}, "ground_state": {"method": "r²SCAN", "program": "our DFT code", "energy_above_hull_meV_per_atom": 14, "magnetic_order": "none"}, "run_times": {"this_property": ["Our DFT code, r²SCAN single point with Bader charges (12 atoms, 392 k-points): 92 s on 4 vCPUs (AMD EPYC)."]}}